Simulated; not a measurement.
{"formula": "Ca7Sn3N2", "space_group": "Cmmm", "property": "orbital make-up of the electronic states", "method": {"name": "r²SCAN, with Löwdin's projections of the states", "program": "our DFT code", "known_error": "In our tests on 61 crystals, our DFT code and VASP agreed within 0.05 eV on a centre and 1 point on a share nine times in ten, but another choice of orbitals often changes a share by 10 to 60% of itself, and typically moves a centre by 0.1 eV, or by 0.3 for an early metal's d and 0.7 for a metal's p."}, "notes": ["Our DFT code projects the states on free atoms' orbitals, made orthogonal by Löwdin's method, and our own script averages over energy, so counts and shares are approximate.", "A shell's centre is the mean energy of the middle 80% of its filled states, over all its element's atoms, and its marks are the means around their 10% and 90% points. Its count includes its share of the bonds, so a formally empty shell has one too.", "What a shell has below the lowest energy that is counted, as in the 2s bands of N, O and F, is left out, so its count can be short.", "Energies are from the Fermi level, and states are counted down to −12 eV, or −17 for Sn 5s. A shell may have gaps between its marks, so its centre is a mean and needn't be a level. Weight in a distant band can pull a mark far out, and the centre too.", "Densities of states are of both spins, and are converged to about 5%, except beside narrow peaks and in dips. Those at the Fermi level are averaged over about 0.1 eV, so beside a steep edge they take in its tail.", "The rest of the states lies in shells that aren't named, such as most elements' outer s, or in no orbital, as between the atoms. Most metals' empty p shells aren't projected on, so their neighbours' counts and shares take in part of that weight.", "The empty d shell of Ca is projected on for the shares, and not for the counts.", "The d shell of Ca is wide enough to take in part of the neighbours' states, so its weight at the Fermi level can be too high.", "These states are calculated without spin–orbit coupling, which would split Sn 5p."], "values": {"filled_shells": {"Sn 5s": {"electrons_per_atom": 1.7, "centre_eV": -7.24, "lower_mark_eV": -9.0, "upper_mark_eV": -5.0}, "Sn 5p": {"electrons_per_atom": 3.9, "centre_eV": -1.89, "lower_mark_eV": -3.8, "upper_mark_eV": -0.7}, "N 2p": {"electrons_per_atom": 4.9, "centre_eV": -2.18, "lower_mark_eV": -3.0, "upper_mark_eV": -1.5}}, "states_at_the_fermi_level_per_eV_per_atom": 0.077, "mean_states_per_eV_per_atom_in_ranges_from_the_fermi_level": {"−1.5 to 0 eV": 0.38, "−0.3 to 0 eV": 0.073, "0 to 0.3 eV": 0.14, "0 to 1.5 eV": 0.27}, "shares_at_the_fermi_level_percent": {"Sn 5p": 46, "Ca 3d": 30, "Sn 5s": 9, "N 2p": 5, "the rest": 9}, "states_at_the_fermi_level_per_eV_per_atom_of_its_element": {"Ca 3d": 0.04, "Sn 5s": 0.029, "Sn 5p": 0.14, "N 2p": 0.024}}, "structure": {"cell": {"a": 4.848, "b": 24.102, "c": 4.939}, "sites": [["Ca", "2a", 0, 0, 0], ["Ca", "4i", 0, 0.1976, 0], ["Ca", "4i", 0, 0.4026, 0], ["Ca", "4j", 0, 0.0945, 0.5], ["Sn", "2c", 0.5, 0, 0.5], ["Sn", "4j", 0, 0.2911, 0.5], ["N", "4i", 0, 0.1035, 0]], "relaxed_in": "r²SCAN", "starting_structure": "a calculated one from the Alexandria database"}, "ground_state": {"method": "r²SCAN", "program": "our DFT code", "energy_above_hull_meV_per_atom": 0, "magnetic_order": "none"}, "notes_on_the_results": {"notes": ["Within 1.5 eV of the Fermi level the density of states, per eV and atom and averaged over about 0.1 eV, is highest (0.81) at the lower end of that range. Within 1.5 eV of the Fermi level it is lowest (0.069) at −0.05 eV."]}, "run_times": {"this_property": ["Our DFT code, r²SCAN single point with density of states, 2 runs (12 atoms, 448 k-points, 2,548-point k-mesh for the density of states): 50 to 53 s each on 16 vCPUs (AMD EPYC).", "Of these, the runs added for the analysis of the shells (methods run: r²SCAN) used 13 vCPU-minutes.", "Of these, the runs added for the analysis of the Fermi level (methods run: r²SCAN) used 14 vCPU-minutes.", "A calculation may also rest on runs that weren't added for it."]}}